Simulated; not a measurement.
{"material": "amorphous N₅₀Si₄₀H₁₀ at 2.869 g/cm³", "nominal_atomic_percent": {"H": 10.0, "N": 50.0, "Si": 40.0}, "how_its_cells_were_made": "Learned potentials (NEPs) cooled 6 melts of about 110 atoms (starting temperature 4000 K) at 8.8 to 35 K/ps, at the stated density. Of several coolings of each, the amorphous one of lowest energy was annealed by the learned potential PET-MAD. The amorphous ones were 3 from NEP89 and 3 from the NEP fitted to PBEsol. VASP, in r²SCAN+rVV10 without spin, then relaxed each glass's atoms at 0 K. Springs hindered gas molecules from forming while it was hot. The density is an input. So fast a quench leaves far more dangling bonds than a real film has, and the composition may really crystallise or unmix.", "cell": "Number 6 of 6. One cell's values scatter about the glass's.", "atoms_in_the_cell": {"H": 11, "N": 55, "Si": 44}, "structure": {"method": "A learned potential's quench, last relaxed in r²SCAN+rVV10 by our DFT code.", "cubic_cell_side_angstrom": 10.53, "positions_angstrom": {"H": [[1.18, 7.96, 6.79], [9.69, 6.33, 8.02], [7.06, 1.72, 2.19], [1.21, 1.74, 3.08], [1.15, 9.29, 5.05], [9.46, 1.62, 2.39], [9.01, 0.8, 0.51], [1.88, 2.35, 4.89], [10.51, 1.1, 9.46], [1.49, 1.09, 1.0], [3.49, 6.81, 7.61]], "N": [[1.93, 8.4, 1.58], [9.76, 7.97, 2.65], [4.78, 0.94, 2.31], [8.44, 2.62, 9.05], [9.41, 0.39, 7.13], [3.41, 7.83, 10.06], [2.3, 2.44, 9.44], [8.39, 4.58, 6.54], [7.13, 8.18, 3.74], [6.08, 5.15, 4.68], [3.68, 5.98, 8.15], [2.02, 10.11, 9.58], [10.37, 4.02, 2.82], [6.06, 7.82, 9.16], [2.89, 3.57, 6.89], [8.96, 5.96, 4.26], [2.01, 5.36, 10.19], [4.39, 10.14, 4.95], [4.91, 5.62, 0.13], [7.42, 1.92, 6.56], [7.32, 0.22, 9.11], [3.3, 4.46, 4.32], [9.89, 5.95, 0.61], [9.0, 8.73, 0.13], [5.8, 2.37, 10.3], [0.59, 4.56, 5.49], [0.69, 7.71, 9.58], [7.19, 5.11, 9.32], [10.33, 5.54, 8.24], [8.96, 8.86, 5.31], [7.8, 3.26, 4.03], [5.12, 2.36, 4.93], [0.2, 3.46, 0.12], [5.47, 3.79, 2.44], [5.67, 3.85, 7.42], [6.42, 9.19, 6.54], [7.3, 6.95, 1.19], [3.74, 6.23, 2.41], [1.66, 9.13, 4.19], [7.02, 0.46, 4.36], [1.69, 0.92, 7.07], [1.27, 6.46, 3.66], [5.08, 1.06, 7.56], [3.85, 7.2, 5.08], [5.01, 8.6, 1.73], [3.77, 9.23, 7.68], [7.02, 9.88, 1.38], [4.86, 10.27, 10.1], [8.72, 8.03, 7.9], [6.49, 6.5, 6.86], [0.92, 8.93, 6.91], [9.86, 1.77, 4.93], [8.04, 3.79, 1.1], [3.27, 3.56, 1.19], [0.2, 2.89, 7.59]], "Si": [[7.28, 3.46, 10.07], [10.4, 2.29, 3.31], [2.14, 3.72, 5.35], [4.17, 4.72, 7.13], [7.3, 9.4, 5.01], [6.65, 8.3, 2.08], [2.0, 2.46, 7.8], [8.77, 7.67, 4.05], [4.99, 3.9, 4.14], [0.06, 1.39, 6.48], [4.57, 8.76, 9.24], [1.96, 3.71, 0.06], [5.16, 6.2, 5.74], [8.14, 1.22, 7.96], [2.08, 9.9, 7.81], [5.29, 0.84, 4.03], [0.47, 6.04, 9.76], [6.41, 6.42, 10.24], [3.5, 6.16, 9.8], [5.73, 0.94, 9.23], [8.06, 1.78, 4.96], [4.34, 2.16, 1.02], [7.79, 4.81, 4.88], [9.65, 9.18, 6.93], [9.04, 7.36, 1.13], [9.86, 8.78, 9.2], [3.38, 8.79, 4.32], [4.9, 10.04, 6.65], [0.04, 5.29, 4.0], [5.75, 2.34, 6.61], [4.36, 4.88, 1.57], [0.94, 8.08, 2.98], [8.13, 10.21, 0.13], [10.1, 4.46, 6.94], [3.54, 7.94, 2.17], [2.54, 1.01, 10.47], [2.97, 6.11, 3.94], [5.35, 10.19, 1.24], [7.03, 4.98, 7.59], [10.12, 2.51, 9.34], [7.14, 3.15, 2.41], [1.9, 8.57, 10.39], [7.01, 7.95, 7.66], [9.7, 4.33, 1.23]]}}, "density": {"method": "It's an input.", "g_per_cm3": 2.87}, "pressure": {"method": "The static pressure at that density, in r²SCAN+rVV10 by our DFT code.", "known_error": "It was within 1.5 GPa of VASP's in 19 films. It depends on the quench, and isn't a prediction of a deposited film's stress.", "gpa": -2.9}, "thermal_conductivity": {"method": "Calculated by the harmonic theory of Allen and Feldman, in r²SCAN+rVV10 without spin, by our plane-wave PAW DFT code. That relaxed the cell's atoms again at its volume, to 0.003 eV/Å, and found its force constants by perturbation theory, at 500 eV and the k-point (¼, ¼, ¼). They were interpolated to 4×4×4 wavevectors, with the long-ranged forces of the Born charges. A mode's diffusivity sums its couplings to the others by the heat flux, and we gave that sum's delta function a Gaussian's standard deviation of 1.8 meV, which is four spacings of the lower half of the modes. The modes have Bose–Einstein statistics, and the structure is frozen at every temperature. Anharmonicity, the long free paths of sound waves, any electrons' heat and a film's interfaces are left out.", "known_error": "It failed its check, and can read far too low. For 17 films of silicon nitride, silicon and carbon at room temperature, it gave a median 0.7 of the measured value, and 0.4 to 1.0 for eight in ten. It told them apart no better than one constant does. Hydrogenated silicon came out at a third of the measured value, and a bulk diamond-like carbon at under a tenth. Three carbon films read 0.8 to 1.5 at room temperature, and 0.4 to 0.9 at 100 K.", "cautions": ["Some of these results are doubtful; see the notes after them."], "at_300_k_w_per_m_k": 1.35, "along_x_y_and_z_at_300_k_w_per_m_k": [1.38, 1.2, 1.48], "by_temperature_w_per_m_k": {"100 K": 0.479, "150 K": 0.789, "200 K": 1.03, "250 K": 1.21, "300 K": 1.35, "400 K": 1.53, "500 K": 1.64, "600 K": 1.71}, "notes_on_the_results": {"cautions": ["In this cell, halving or doubling the Gaussian changes the value at 100 K by 19%."]}}, "dielectric_response": {"method": "Perturbation theory in r²SCAN+rVV10 by our DFT code, on a shifted 2×2×2 mesh, with the ions' part from the harmonic modes at Γ. One soft mode can dominate that part in a cell.", "known_error": "These weren't checked against measurements, and defect levels in a quenched cell's gap can inflate them. In 16 cells the electronic constant was a median 7% above that of a method in VASP, and the static one 11%.", "electronic_dielectric_constant": 4.29, "static_dielectric_constant": 8.53, "mean_born_charges_e": {"H": -0.12, "N": -2.49, "Si": 3.14}}, "run_times": ["r²SCAN+rVV10 relaxation, perturbation theory with a field and Allen–Feldman sums in our DFT code (110 atoms): 665 s on 16 vCPUs (AMD EPYC)."]}